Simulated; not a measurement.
{"formula": "AgF", "space_group": "Pm-3m", "property": "surface energy and work function", "of": {"face": "(2 1 0)", "termination": "half a plane of F, with Ag at 0.67 Å beneath it as cut"}, "method": {"name": "r²SCAN on a slab", "program": "dft", "known_error": "In our r²SCAN tests, work functions were 0.2 eV too low on average and up to 0.7 (37 faces of 16 crystals), and five elements' mean surface energies within 21% of measurement; compounds' are untested."}, "notes": ["The surface stress is rough: in our test on one face of a metal, it went from 0.8 to 1.9 N/m with the mesh and the thickness.", "The cut leaves half of one plane on each side, and a face that ends in a whole plane can have very different values.", "The cut breaks 40.4 Ag–F (2.58 Å) and 15.1 Ag–Ag (2.98 Å) bonds per nm², for the two new faces together.", "The slab is bare and stoichiometric. A learned potential (PET-OMat) chose its cut and starting positions, from which r²SCAN relaxed it, with its middle held. A reconstruction may have been missed, and no other thickness was tried.", "The remaining notes are on the crystal's structure and ground state.", "r²SCAN puts Cu's and Ag's filled d levels too high, so such a compound's gap is typically 1 to 2 eV too narrow, and can close."], "caution": "Some of these results are doubtful; see the notes after them.", "values": {"surface_energy_J_per_m2": 0.48, "work_function_eV": null, "tensile_surface_stress_averaged_over_directions_N_per_m": 0.7, "outer_atoms_move_out_from_slab_middle_A": {"F": 0.05}}, "structure": {"cell": {"a": 2.976}, "sites": [["Ag", "1a", 0, 0, 0], ["F", "1b", 0.5, 0.5, 0.5]], "relaxed_in": "r²SCAN", "starting_structure": "a calculated one from the Materials Cloud three-dimensional crystals database, as copied in the data set Massive Atomic Diversity", "slab": {"atoms": 48, "thickness_A": 16.0, "surface_cell": {"a": 5.95, "b": 6.65, "gamma": 90.0}}}, "ground_state": {"method": "r²SCAN", "program": "dft", "energy_above_hull_meV_per_atom": 14, "magnetic_order": "none"}, "notes_on_the_results": {"notes": ["The crystal has next to no gap, but the slab has one of 0.30 eV, and its Fermi level is taken at the middle of that. So its levels are unreliable, and aren't given as values.", "Relaxing moves F atoms by up to 1.5 Å, so the values are of a face that has rearranged, and may no longer end as it was cut.", "The remaining notes are on the crystal's structure and ground state.", "The crystal lies 14 meV per atom above another structure of this formula, one from our own calculations in space group P6_3/mmc."]}, "run_times": {"this_property": ["The learned potential PET-OMat, first guess at the structure, which DFT may not use (2 atoms): 8 s on 4 vCPUs (AMD EPYC).", "The learned potential PET-OMat, screening and relaxations of candidate slabs, 3 runs (at most 112 atoms): from 38 s (1 face) to 2.8 min (7 faces) on 16 vCPUs (AMD EPYC), summing to 4.1 min.", "r²SCAN relaxation in a fixed cell, 4 runs (cell with vacuum): from 63 s (36 atoms, 45 k-points, 9 steps) to 3.6 min (48 atoms, 42 k-points, 8 steps) on 16 vCPUs (AMD EPYC), summing to 7.7 min.", "r²SCAN single point, 5 runs: from 27 s (4 atoms, 4,410 k-points) to 3.4 min (48 atoms, 90 k-points, cell with vacuum) on 16 vCPUs (AMD EPYC), summing to 7.5 min.", "r²SCAN single point, 2 runs (4 atoms): 9 s (3,718 k-points) and 35 s (3,952 k-points) on 4 vCPUs (AMD EPYC).", "r²SCAN single point with band energies, 4 runs (cell with vacuum): from 58 s (36 atoms, 104 k-points, bands at 26 k-points) to 4.2 min (48 atoms, 90 k-points, bands at 29 k-points) on 16 vCPUs (AMD EPYC), summing to 8.8 min.", "Together these used 7.5 vCPU-hours.", "These runs were for 4 cuts of its faces together."]}}